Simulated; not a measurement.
{"formula": "SnWO4", "space_group": "Cmmm", "property": "relaxed structure and formation energy", "method": {"name": "r²SCAN", "program": "our DFT code", "known_error": "On oxides and halides in our tests, it missed measured formation enthalpies by 0.07 eV per atom and volumes by 1% on average. Its competing phases and elements may have used any of our builds. Put on one zero, their energies agreed within 0.13 meV per atom in nine of ten, but about one magnetic run in fifty ended in another state."}, "notes": ["A learned potential took the relaxation's first steps, and DFT finished it. No distortion of lower symmetry was looked for, except any that an order of spins or orbitals brings, so the crystal may be unstable against one.", "The values with spin–orbit coupling rest on a further run, with no atom moved and the spins started along c. All the others leave it out. In our tests on six compounds, our DFT code and VASP differed by 0.01 eV per atom on average in the coupling's effect on the formation energy.", "The hull is built from a list of measured and predicted phases of these elements, in the same method. Most of those were relaxed by a learned potential and then loosely by DFT, which in a few left the potential's cell as it was.", "In our tests the cohesive energies of 22 transition metals missed by 0.4 eV per atom on average, and a compound carries its elements' errors in proportion.", "A label such as Sn1 counts that element's sites, in the structure's order.", "The formation energy is relative to grey Sn, bcc W and O₂ molecules.", "Its gap is called direct or indirect in the zone of the magnetic cell, which is twice as large as the crystal's primitive cell and folds its bands.", "Its two gaps alone don't show whether spin–orbit coupling has inverted the bands.", "r²SCAN can choose the wrong magnetic order, or give one to a crystal that really has none."], "caution": "Some of these results are doubtful; see the notes after them.", "values": {"formation_energy_eV_per_atom": -1.844, "energy_above_hull_meV_per_atom": 181, "cohesive_energy_eV_per_atom": 5.61, "band_gap_eV": 0.09, "gap_is_direct": false, "least_direct_gap_eV": 0.23, "density_g_per_cm3": 8.63, "volume_Å3_per_atom": 11.75, "magnetic_order": "antiferromagnetic", "kind_of_order_is_decided_in_this_method": true, "net_moment_μB_per_formula_unit": 0.0, "formation_energy_with_spin_orbit_eV_per_atom": -1.832, "band_gap_with_spin_orbit_eV": 0.12, "dimensions_of_bonding": 3, "is_polar": false, "nearest_neighbours_Å": {"Sn–O": 1.99, "W–O": 1.99}, "neighbours": {"Sn1": "6 O (4 at 2.05 and 2 at 2.17 Å) [SnO₆ octahedron, angles 86 to 94°]", "Sn2": "6 O (2 at 1.99 and 4 at 2.03 Å) [SnO₆ octahedron]", "W": "6 O (2 at 1.99, 2 at 2.01 and 2 at 2.14 Å) and 1 W at 2.62 Å [WO₆ octahedron, angles 78 to 98°]", "O1": "2 W at 2.14 Å and 1 Sn at 2.17 Å", "O2": "1 Sn at 1.99 Å and 2 W at 2.01 Å", "O3": "1 W at 1.99 Å and 2 Sn at 2.03 and 2.05 Å"}, "shortest_distances_of_other_pairs_Å": {"Sn–Sn": 2.97, "Sn–W": 3.62}, "lowest_mixture_of_other_formulas": [{"formula": "W17O47", "space_group": "P2/m", "share_of_atoms": 0.627, "formation_energy_eV_per_atom": -2.307, "structure_is_from": "the Materials Project"}, {"formula": "SnO2", "space_group": "P4_2/mnm", "share_of_atoms": 0.309, "formation_energy_eV_per_atom": -1.869, "structure_is_from": "the Materials Project"}, {"formula": "Sn", "share_of_atoms": 0.064}], "energy_above_that_mixture_meV_per_atom": 181}, "measured": ["Measured on SnWO4 (β, cubic, P213): band gap 2.6 eV.", "Measured on SnWO4 (β (cubic), P213): band gap 2.7 eV (direct, approximate).", "Measured on SnWO4 (phase not stated): formation enthalpy -1163 kJ/mol (298 K).", "Measured on SnWO4 (phase not stated): formation enthalpy -1163 kJ/mol, or -2.009 eV/atom (298 K).", "Measured on SnWO4 (β, P213): optical gap 2.91 eV (powder, microcubes).", "Measured on SnWO4 (Pnna): volume 13.65 Å³/atom (diffraction)."], "structure": {"cell": {"a": 7.02, "b": 6.753, "c": 5.949}, "sites": [["Sn", "2a", 0, 0, 0], ["Sn", "2d", 0, 0, 0.5], ["W", "4l", 0, 0.5, 0.2796], ["O", "4g", 0.3085, 0, 0], ["O", "4h", 0.2834, 0, 0.5], ["O", "8n", 0, 0.2068, 0.253]], "relaxed_in": "r²SCAN", "before_relaxation": {"source": "a calculated one from the Alexandria database", "space_group": "Cmmm", "cell": {"a": 6.769, "b": 6.791, "c": 3.271}, "sites": [["Sn", "2a", 0, 0, 0], ["W", "2c", 0.5, 0, 0.5], ["O", "4h", 0.1972, 0, 0.5], ["O", "4i", 0, 0.3053, 0]]}}, "notes_on_the_results": {"notes": ["The crystal's relaxation began in space group Cmmm with 6 atoms in the primitive cell, and didn't keep that symmetry.", "Through its 6 O, each Sn shares edges with 2 Sn, and corners with 8 W. Through its 6 O, W shares edges with 2 W, and corners with 8 Sn.", "Another structure of this formula, a measured one (COD 9007595) in space group Pnna, lies 179 meV per atom below the crystal. That structure has a formation energy of −2.023 eV per atom and 13.8 Å³ per atom, and is listed with 24 atoms in its primitive cell. On its own mesh of k-points, that structure's gap is 1.6 eV in r²SCAN.", "Against the structure on which the magnetic orders were first compared, the lowest one's relaxation strains the crystal by up to 3.0% and shifts atoms by up to 0.18 Å.", "In r²SCAN, a gap as narrow as this crystal's is often half the real one, or less."]}, "run_times": {"relaxation_and_ground_state": ["The learned potential PET-MAD, first guess at the structure, which DFT may not use (6 atoms): 20 s on 4 vCPUs (AMD EPYC).", "Our DFT code, r²SCAN single point, 17 runs: from 6 s (6 atoms, 252 k-points, light settings) to 20 s (6 atoms, 1,200 k-points, spin-polarised) on 4 vCPUs (AMD EPYC), summing to 2.9 min.", "Our DFT code, r²SCAN single point, 11 runs (spin-polarised): from 6 s (24 atoms, 72 k-points, light settings) to 22 s (24 atoms, 300 k-points) on 16 vCPUs (AMD EPYC), summing to 2.2 min.", "Our DFT code, r²SCAN relaxation, 10 runs (spin-polarised): from 10 s (12 atoms, 120 k-points, 6 steps) to 57 s (24 atoms, 128 k-points, 10 steps) on 16 vCPUs (AMD EPYC), summing to 4.5 min.", "Our DFT code, r²SCAN single point with band energies, 3 runs (24 atoms, spin-polarised): from 14 s (5×5×5 k-mesh, bands at 11 k-points) to 38 s (300 k-points, bands at 141 k-points) on 16 vCPUs (AMD EPYC), summing to 73 s.", "Our DFT code, r²SCAN+SOC single point with band energies, 2 runs (24 atoms, 5×5×5 k-mesh): 3.6 min (bands at 11 k-points) and 10 min (with a search for the band edges over many further k-points) on 16 vCPUs (AMD EPYC).", "Together these used 6.0 vCPU-hours."]}}